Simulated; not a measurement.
{"formula": "UCu4Al8", "space_group": "I4/mmm", "property": "surface energy and work function", "of": {"face": "(1 0 1)", "terminations": ["Al, with Cu2Al2 at 0.67 Å beneath it as cut", "Al, with UCu2Al2 at 1.24 Å beneath it as cut"]}, "method": {"name": "r²SCAN on a slab", "program": "dft", "known_error": "In our r²SCAN tests on four faces of Fe and Ni, work functions were 0.25 to 1.0 eV too low, and Fe's mean surface energy matched measurement; other magnets' are untested."}, "notes": ["The slab was started in the crystal's magnetic order, and no other was tried at the face.", "Its f electrons can settle in other orbitals than the crystal's, which isn't checked directly. In our tests that moved a metal's surface energy by about 0.1 J/m², and made an oxide's far too high.", "The surface stress is rough: in our test on one face of a metal, it went from 0.8 to 1.9 N/m with the mesh and the thickness.", "The moments are sizes, for each element's outermost atoms, however deep those lie. Each is within a sphere whose radius is about 0.4 of its atom's shortest bond, so a change in that bond at the face changes the value by that alone.", "The cut breaks 22.4 Al–Al (2.71 to 3.17 Å), 18.0 Cu–Al (2.55 to 2.69 Å), 11.2 U–Al (3.05 to 3.18 Å), 4.5 Cu–Cu (2.54 Å) and 4.5 U–Cu (3.35 to 3.36 Å) bonds per nm², for the two new faces together.", "The slab's two sides differ, so its energy and stress are their means, and any pair of numbers is in the order of the terminations.", "The slab is bare and stoichiometric. A learned potential (PET-OMat) chose its cut and starting positions, from which r²SCAN relaxed it, with its middle held. A reconstruction may have been missed, and no other thickness was tried.", "The values leave out spin–orbit coupling.", "The remaining notes are on the crystal's structure and ground state.", "A partly filled 5f shell has several states in r²SCAN, and a calculation can end in one that is up to 0.1 eV per atom above the lowest, with another gap and another ranking of the magnetic orders. In our tests, r²SCAN's volumes for metals with moments on uranium ran from 4% too small to 7% too large.", "DFT can miss strong correlation in the 5f bands of uranium, so the real states at the Fermi level may be quite different.", "r²SCAN can give a metal moments that are too large, or that the real one lacks, and can choose the wrong order."], "caution": "Some of these results are doubtful; see the notes after them.", "values": {"mean_surface_energy_J_per_m2": 1.36, "work_function_eV": [4.34, 4.03], "mean_tensile_surface_stress_averaged_over_directions_N_per_m": 1.6, "outer_atoms_move_out_from_slab_middle_A": [{"Al": -0.24}, {"Al": -0.11}], "moment_within_spheres_of_topmost_atoms_μB": [{"U": 2.43}, {"U": 2.6}], "their_moment_within_spheres_in_the_crystal_μB": [{"U": 2.47}, {"U": 2.47}]}, "structure": {"cell": {"a": 8.783, "c": 5.081}, "sites": [["U", "2a", 0, 0, 0], ["Cu", "8f", 0.25, 0.25, 0.25], ["Al", "8i", 0.3477, 0, 0], ["Al", "8j", 0.2817, 0.5, 0]], "relaxed_in": "r²SCAN", "starting_structure": "a calculated one from the Materials Project", "slab": {"atoms": 78, "thickness_A": 13.2, "surface_cell": {"a": 6.7, "b": 13.44, "gamma": 81.8}}}, "ground_state": {"method": "r²SCAN", "program": "dft", "energy_above_hull_meV_per_atom": 0, "magnetic_order": "antiferromagnetic"}, "notes_on_the_results": {"notes": ["Those differ slightly, which adds to the error of any difference between the runs, and can by itself fail a check.", "Another cut of this face gives 1.4 J/m², as the mean of its two sides.", "The remaining notes are on the crystal's structure and ground state.", "Learned potentials relaxed some other structures of this formula and put them higher, and DFT didn't calculate them, so one may still be lower.", "The ground state's moments on uranium are the spins alone, without the orbital moments that spin–orbit coupling brings. The real moments on uranium, and their order, may be quite different, and in many such metals they vanish.", "In its magnetic order, a distortion strains the crystal by up to 0.2%, which is averaged out in the structure that is given."]}, "run_times": {"this_property": ["The learned potential PET-OMat, first guess at the structure, which DFT may not use (26 atoms): 7 s on 4 vCPUs (AMD EPYC).", "The learned potential PET-OMat, screening and relaxations of candidate slabs, 4 runs: from 48 s (at most 96 atoms, 1 face) to 2.5 min (at most 159 atoms, 7 faces) on 16 vCPUs, summing to 5.8 min.", "r²SCAN relaxation in a fixed cell, with its SCF unconverged (78 atoms, 24 k-points, spin-polarised, cell with vacuum): 91 min on 16 vCPUs (Intel Xeon).", "r²SCAN relaxation in a fixed cell (78 atoms, 24 k-points, spin-polarised, cell with vacuum, 5 steps): 2.0 h on 32 vCPUs (Intel Xeon).", "r²SCAN relaxation in a fixed cell, 2 runs (spin-polarised, cell with vacuum): 6.4 min (26 atoms, 64 k-points, 4 steps) and 24 min (52 atoms, 24 k-points, 5 steps) on 16 vCPUs (Intel Xeon).", "r²SCAN single point (78 atoms, 44 k-points, spin-polarised, cell with vacuum): 40 min on 32 vCPUs (Intel Xeon).", "r²SCAN single point, 2 runs (spin-polarised, cell with vacuum): 2.8 min (26 atoms, 121 k-points) and 4.9 min (52 atoms, 55 k-points) on 16 vCPUs.", "r²SCAN single point, 6 runs (spin-polarised): from 2.9 min (26 atoms, 726 k-points) to 31 min (78 atoms, 45 k-points, cell with vacuum) on 16 vCPUs, summing to 75 min.", "r²SCAN relaxation in a fixed cell, 2 runs (78 atoms, 18 k-points, spin-polarised, cell with vacuum): 9.9 min (5 steps) and 21 min (4 steps) on 16 vCPUs.", "Together these used 148 vCPU-hours.", "These runs were for 5 cuts of its faces together."]}}